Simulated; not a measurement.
{"formula": "La2InBi5", "space_group": "Cmmm", "property": "optical response and colour of a metal", "method": {"name": "r²SCAN+rVV10", "program": "dft", "known_error": "In our tests on 21 metals, its reflectance near 633 nm missed the measured one by 4 percentage points in the median, but by 19 to 28 in copper, TiN and AuAl₂, and in an earlier test by 38 in VN."}, "notes": ["The spectrum is that of independent particles, without local fields or spin–orbit coupling. The free electrons' damping isn't calculated, but taken as 0.1 eV. The transitions between bands are smeared by 0.1 eV, and their lifetimes, which would smooth peaks and dips, are left out.", "A reflectance is a flat surface's at normal incidence, and the colour is that of its mirror reflection in daylight. They and ε are means over polarisations. The film is free-standing and has that mean ε, and the sunlight is AM1.5G. The sphere is far smaller than the wavelength, and a value for a range is a mean over photon energy.", "r²SCAN+rVV10 misplaces the f levels of La, so the transitions from or to them are unreliable.", "The lowest plasmon is taken as the first energy at which ε₁ rises through zero with an ε₂ under 2, or under 5 if that zero is sharp. The strongest peak of energy loss can lie far higher. Over 8 eV ε₁ often grazes zero, so the plasmon can be many eV wide, and another zero could have counted. Its energy hasn't been tested against measurement."], "values": {"unscreened_plasma_energy_of_free_electrons_eV": 4.68, "least_unscreened_plasma_energy_over_polarisations_eV": 4.27, "polarisation_of_plasmon_and_onset": "along c", "lowest_plasmon_eV": 12.95, "interband_onset_eV": null, "reflectance_percent": {"450 nm": 63, "550 nm": 65, "633 nm": 65, "650 nm": 65}, "permittivity_at_633_nm": {"ε1": -10, "ε2": 23}, "interband_ε2": {"0.5 eV": 159, "0.75 eV": 79, "1 eV": 42, "1.25 eV": 29, "1.5 eV": 24, "2 eV": 23, "3 eV": 14, "5 eV": 6.2}, "plasmonic_quality_−ε1/ε2_at_633_nm": 0.43, "colour_CIELAB": {"L*": 84, "a*": 0, "b*": 2, "C*": 2}, "sunlight_absorbed_by_an_opaque_piece_percent": 29, "daylight_through_a_10_nm_film_percent": 20, "width_of_hyperbolic_range_eV": 0.0, "absorption_of_a_small_sphere_in_water_um2_per_um3": {"400 to 700 nm": 14, "700 to 1350 nm": 3.8}, "mean_interband_ε2_from_800_to_2500_nm": 57}, "structure": {"cell": {"a": 9.379, "b": 10.167, "c": 5.068}, "sites": [["La", "4i", 0, 0.2339, 0], ["In", "2c", 0.5, 0, 0.5], ["Bi", "2d", 0, 0, 0.5], ["Bi", "4f", 0.25, 0.25, 0.5], ["Bi", "4g", 0.2694, 0, 0]], "relaxed_in": "r²SCAN+rVV10", "starting_structure": "a calculated one from the Alexandria database"}, "ground_state": {"method": "r²SCAN+rVV10", "program": "dft", "energy_above_hull_meV_per_atom": 43, "magnetic_order": "none"}, "notes_on_the_results": {"notes": ["The free electrons' plasma energy is 4.68 eV (4.3 along a, 4.7 along b and 5.1 along c). The plasmon is given for light polarised along c, where the crystal conducts best. With the transitions between bands, the lowest plasmon lies at 12.95 eV, where that polarisation's ε₁ rises through zero and ε₂, with the free electrons' part, is 0.73.", "For light polarised along c, the ε₂ of the transitions between bands is already over 1 at 0.3 eV, the lowest energy that is looked at, so no onset is given. A clear window, in which it stays under 1 just above the plasmon, is looked for only where the plasmon lies under 5 eV.", "At 633 nm, depending on the polarisation, it reflects 65% along a, 67% along b and 64% along c, a contrast of 2 points by the unrounded values.", "The absorption of a small sphere of it in water has no strong, clear peak between 0.5 and 5 eV, but rises to 86 μm² per μm³ by 5 eV. The sphere's plasmon needs ε₁ near −3.5 and a small ε₂."]}, "run_times": {"this_property": ["r²SCAN+rVV10 single point with independent-particle optics (8 atoms, 250 k-points, 147 bands, k·p interpolation between the k-points): 1.9 min on 4 vCPUs (AMD EPYC)."]}}